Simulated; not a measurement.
{"material": "amorphous SiO₂/largely crystalline HfO₂ with an oxide layer of Te", "family": "dipole layers between amorphous silica and largely crystalline hafnia", "design": {"dopant": "Te", "codopant": null, "share": 50}, "added_cations_1e14_per_cm2": {"Te": 7.26}, "method": "Learned potentials made this structure. NEP89 quenched the two films, and PET-MAD relaxed them, and then, with every mass set to 25 u, melted the middle of the stack at 5000 K, held it at 3200 K for 4.5 ps, cooled it to 1400 K in 9 ps and then to 100 K, and relaxed it. r²SCAN at 500 eV (PAW, Γ point, dipole correction) then relaxed it for up to 12 steps, towards 0.12 eV/Å. Atoms tagged 0 stayed where the potentials put them, and those tagged 2 moved as one body. The undoped stacks' and crystalline oxides' values were calculated beforehand in the DFT code, with the same PAW files. A threshold shift is the vacuum step of a blank, which is the same stack with a layer of HfO₂, less this stack's.", "check_against_measurements": "This method missed its check: for six elements, differences between mean shifts were 0.32 V off, where 0.25 was allowed and predicting no change gives 0.44. That supports a large change's direction, and not its size. The other quantities are unchecked. No measured shift was compared for Te.", "limits": "There is no silicon channel, gate metal or fixed charge, and the layer was put at the interface by hand. The potentials have no explicit long-range electrostatics. PET-MAD's energies favour large dipoles more than r²SCAN's do, so it probably exaggerates differences between layers. The slab's free faces can set its gap. The melt's height is fixed by an assumed volume for each oxide, which the added thickness mostly repeats.", "note": "This is one small glass. Its step scatters from glass to glass by 0.6 to 1.2 V, depending on the layer, so only the mean of many is a prediction. A state's shares are as the DFT code divides it among the atoms, and another division would give other shares.", "zero_of_the_shifts": "The blank only adds HfO₂ to HfO₂, which should shift nothing, yet its vacuum step lies 0.26 ± 0.05 V from that of the stack with no layer, for an unknown cause. So the zero of these shifts is unsure by about that much, and those from the blank were mostly more negative than the measured ones.", "threshold_shift_of_all_cells_V": {"mean": -0.907, "standard_error": 0.072, "cells": 128, "mean_from_the_stack_with_no_layer": -0.642}, "r2SCAN": {"vacuum_step_hafnia_less_silica_eV": -0.761, "slab_gap_eV": 3.424, "highest_filled_state_shares": {"O": 0.74, "Si": 0.0, "Hf": 0.01, "Te": 0.24}, "lowest_empty_state_shares": {"O": 0.45, "Si": 0.01, "Hf": 0.02, "Te": 0.51}, "threshold_shift_V": -0.591, "largest_force_left_eV_per_angstrom": 0.833, "dopants": {"Te": {"effective_coordination_number": 3.26, "oxygen_bond_angstrom": 1.928, "share_of_its_oxygens_on_Si": 0.27, "share_of_its_oxygens_on_Hf": 0.36}}, "Si_O_Si_bridges": 45, "oxygens_on_one_Si": 6, "O_O_bonds": 0}, "structure_from_the_learned_potentials": {"cell_angstrom": [10.5, 10.5, 30.0], "elements": "O O O O Si O O Si O Si O Si O O O O O Si Si O O Si Si Si O Si O O O Si O O O Si Si O O O Si O Si O O Si O Si O O Si O O O O O Si O O O O O O Si O Si Si O O O Si O O Si O O Hf O O O O O Hf O Hf Hf O O O Hf Hf O Hf Hf O O Hf Hf O O O O O O O O O Hf O O Hf Hf O O O O O O O Hf O O O Hf Hf Hf O Hf Hf O O O Hf O O O Hf O O O Hf O Hf O Hf O O O Te Te Te O O O Te O O O O Te O O Te O O O O O Te Te", "tags": "111010101100111010101010011111110101000001110000000000011001110011110001112212122212112122222111111122121221212212112121112111222212211221112122111111111111111111111111", "positions_angstrom": [[3.054, 5.519, 11.746], [7.832, 8.276, 9.866], [9.92, 2.07, 12.019], [5.884, 2.443, 5.619], [0.046, 0.793, 11.224], [0.564, 1.267, 5.534], [7.244, 1.798, 13.031], [8.22, 1.629, 8.419], [8.815, 5.926, 9.262], [4.083, 5.144, 10.544], [4.979, 0.571, 7.384], [3.121, 4.092, 7.801], [5.634, 10.351, 14.003], [0.466, 8.344, 10.2], [1.435, 7.579, 12.628], [8.508, 2.124, 5.379], [9.22, 8.369, 12.176], [9.2, 8.319, 5.996], [1.44, 7.698, 9.052], [8.0, 7.351, 5.39], [5.644, 1.231, 9.712], [5.835, 0.018, 8.637], [8.284, 9.241, 11.122], [1.862, 1.843, 8.896], [3.276, 1.653, 5.75], [4.405, 7.697, 9.214], [8.306, 2.192, 9.936], [3.269, 4.902, 9.178], [10.286, 6.123, 11.426], [2.396, 6.29, 13.042], [8.137, 4.024, 12.023], [0.932, 6.128, 9.032], [7.012, 6.582, 7.667], [10.213, 5.518, 9.935], [3.934, 6.487, 6.288], [2.897, 8.002, 9.728], [9.583, 1.3, 7.616], [5.411, 6.386, 5.594], [4.66, 1.943, 6.568], [0.157, 7.94, 5.347], [6.974, 6.236, 6.066], [9.334, 10.381, 10.675], [3.141, 1.944, 9.921], [9.072, 3.088, 11.05], [1.915, 0.639, 7.804], [9.534, 1.0, 6.012], [1.792, 3.168, 7.933], [2.84, 7.321, 5.429], [8.152, 7.243, 8.627], [7.395, 0.229, 8.231], [2.162, 9.77, 5.543], [4.149, 7.168, 7.73], [7.429, 4.682, 5.747], [3.195, 5.057, 6.514], [1.643, 8.293, 5.926], [4.828, 1.317, 12.022], [4.983, 6.508, 10.206], [9.048, 9.944, 5.745], [7.467, 2.858, 7.661], [10.158, 3.937, 10.171], [4.869, 3.723, 10.824], [6.181, 0.633, 12.7], [4.41, 3.12, 7.658], [1.981, 0.748, 6.159], [4.609, 2.102, 10.597], [0.701, 1.419, 9.904], [5.315, 9.06, 9.138], [0.467, 9.963, 14.902], [7.337, 3.072, 6.053], [9.196, 7.953, 7.599], [1.437, 8.235, 7.523], [0.126, 7.679, 11.674], [4.411, 0.82, 17.354], [2.349, 6.2, 18.958], [2.301, 0.53, 24.225], [0.548, 6.929, 24.65], [7.577, 0.712, 20.874], [2.304, 9.777, 22.641], [7.01, 2.099, 16.966], [5.802, 9.784, 22.638], [9.3, 0.532, 24.223], [5.801, 7.258, 22.838], [9.319, 10.036, 20.534], [5.801, 0.534, 24.222], [7.446, 5.868, 20.615], [0.576, 0.673, 20.844], [5.801, 2.007, 22.832], [7.695, 2.123, 19.387], [7.552, 8.371, 23.121], [7.552, 4.489, 24.595], [5.801, 5.784, 24.226], [0.553, 3.117, 23.123], [4.052, 4.488, 24.598], [9.382, 0.976, 18.982], [7.413, 7.178, 19.043], [0.514, 2.162, 19.438], [5.719, 7.952, 15.217], [5.713, 8.509, 18.964], [5.934, 3.225, 14.816], [0.437, 3.341, 15.762], [0.551, 4.487, 24.595], [9.302, 7.252, 22.829], [0.58, 5.903, 20.761], [7.554, 6.931, 24.648], [7.606, 8.594, 20.832], [7.552, 3.121, 23.121], [2.301, 7.25, 22.835], [5.869, 3.162, 19.026], [4.05, 8.369, 23.125], [9.287, 4.883, 20.52], [7.552, 9.739, 24.596], [0.55, 9.736, 24.592], [7.533, 3.399, 20.996], [2.301, 2.0, 22.834], [2.128, 0.989, 18.905], [4.115, 8.676, 21.02], [4.049, 6.93, 24.653], [5.729, 4.67, 20.501], [9.302, 2.003, 22.834], [0.55, 3.398, 21.022], [2.127, 3.467, 18.961], [2.29, 4.795, 20.511], [4.051, 3.12, 23.123], [4.024, 7.332, 19.446], [9.576, 5.781, 15.257], [2.391, 10.114, 20.474], [2.301, 5.78, 24.227], [5.801, 4.536, 22.64], [4.051, 1.68, 24.649], [4.053, 9.738, 24.598], [3.791, 2.232, 18.906], [7.55, 1.681, 24.647], [9.299, 9.78, 22.638], [2.399, 8.688, 19.11], [5.908, 9.91, 20.48], [9.302, 4.53, 22.637], [0.551, 1.678, 24.653], [4.037, 5.919, 20.89], [0.622, 7.385, 19.26], [4.252, 0.654, 20.262], [9.301, 5.783, 24.221], [3.102, 9.413, 14.282], [0.552, 8.366, 23.12], [2.304, 4.529, 22.642], [1.515, 5.198, 13.873], [3.984, 3.358, 20.822], [10.153, 9.51, 17.028], [4.771, 8.45, 13.709], [0.828, 5.102, 15.718], [6.971, 9.962, 11.779], [7.123, 5.427, 14.274], [9.293, 3.462, 19.069], [7.944, 6.982, 15.226], [4.16, 3.382, 17.048], [3.582, 6.849, 13.977], [9.328, 6.325, 19.046], [0.498, 7.826, 17.142], [7.731, 3.53, 13.919], [0.502, 8.632, 20.932], [1.099, 0.006, 12.21], [5.922, 3.801, 16.713], [5.62, 6.001, 18.91], [7.469, 6.644, 16.996], [9.395, 8.856, 18.85], [8.526, 9.161, 16.216], [6.694, 0.334, 18.705], [1.824, 0.304, 14.019], [6.111, 0.282, 16.891]]}, "structure_after_r2SCAN": {"cell_angstrom": [10.5, 10.5, 30.0], "elements": "O O O O Si O O Si O Si O Si O O O O O Si Si O O Si Si Si O Si O O O Si O O O Si Si O O O Si O Si O O Si O Si O O Si O O O O O Si O O O O O O Si O Si Si O O O Si O O Si O O Hf O O O O O Hf O Hf Hf O O O Hf Hf O Hf Hf O O Hf Hf O O O O O O O O O Hf O O Hf Hf O O O O O O O Hf O O O Hf Hf Hf O Hf Hf O O O Hf O O O Hf O O O Hf O Hf O Hf O O O Te Te Te O O O Te O O O O Te O O Te O O O O O Te Te", "tags": "111010101100111010101010011111110101000001110000000000011001110011110001112212122212112122222111111122121221212212112121112111222212211221112122111111111111111111111111", "positions_angstrom": [[3.162, 5.594, 11.732], [7.824, 8.26, 9.855], [9.99, 2.091, 11.962], [5.884, 2.443, 5.619], [0.049, 0.775, 11.193], [0.564, 1.267, 5.534], [7.335, 1.694, 12.712], [8.22, 1.629, 8.419], [8.835, 5.925, 9.233], [4.141, 5.144, 10.523], [4.979, 0.571, 7.384], [3.121, 4.092, 7.801], [5.662, 10.42, 14.001], [0.469, 8.31, 10.197], [1.404, 7.519, 12.636], [8.508, 2.124, 5.379], [9.205, 8.273, 12.155], [9.2, 8.319, 5.996], [1.455, 7.686, 9.045], [8.0, 7.351, 5.39], [5.644, 1.235, 9.704], [5.835, 0.018, 8.637], [8.268, 9.186, 11.136], [1.862, 1.843, 8.896], [3.276, 1.653, 5.75], [4.419, 7.692, 9.21], [8.331, 2.148, 9.922], [3.287, 4.893, 9.182], [10.331, 6.053, 11.368], [2.425, 6.279, 13.016], [8.168, 3.975, 11.911], [0.959, 6.117, 8.977], [7.012, 6.582, 7.667], [10.242, 5.487, 9.864], [3.934, 6.487, 6.288], [2.91, 7.98, 9.734], [9.583, 1.3, 7.616], [5.411, 6.386, 5.594], [4.66, 1.943, 6.568], [0.157, 7.94, 5.347], [6.974, 6.236, 6.066], [9.308, 10.35, 10.742], [3.128, 1.948, 9.93], [9.131, 3.069, 10.971], [1.915, 0.639, 7.804], [9.534, 1.0, 6.012], [1.792, 3.168, 7.933], [2.84, 7.321, 5.429], [8.152, 7.243, 8.627], [7.395, 0.229, 8.231], [2.162, 9.77, 5.543], [4.149, 7.168, 7.73], [7.429, 4.682, 5.747], [3.195, 5.057, 6.514], [1.643, 8.293, 5.926], [4.809, 1.259, 11.993], [5.045, 6.494, 10.156], [9.048, 9.944, 5.745], [7.467, 2.858, 7.661], [10.194, 3.902, 10.054], [4.886, 3.704, 10.821], [6.186, 0.587, 12.626], [4.41, 3.12, 7.658], [1.981, 0.748, 6.159], [4.602, 2.089, 10.596], [0.676, 1.373, 9.848], [5.313, 9.062, 9.124], [0.53, 10.43, 14.871], [7.337, 3.072, 6.053], [9.196, 7.953, 7.599], [1.437, 8.235, 7.523], [0.12, 7.612, 11.653], [4.658, 0.3, 16.8], [2.576, 5.521, 18.473], [2.519, -0.129, 23.727], [0.766, 6.27, 24.151], [7.804, 0.063, 20.378], [2.522, 9.118, 22.143], [7.213, 1.629, 16.553], [6.02, 9.125, 22.139], [9.518, -0.128, 23.725], [6.019, 6.598, 22.34], [9.508, 9.387, 20.053], [6.019, -0.125, 23.724], [7.688, 5.221, 20.164], [0.78, 0.002, 20.353], [6.019, 1.348, 22.334], [7.896, 1.467, 18.857], [7.77, 7.712, 22.623], [7.77, 3.83, 24.096], [6.019, 5.124, 23.728], [0.771, 2.457, 22.625], [4.27, 3.829, 24.1], [9.587, 0.288, 18.474], [7.666, 6.589, 18.655], [0.72, 1.484, 18.954], [5.124, 8.347, 15.573], [5.95, 7.862, 18.541], [6.023, 2.909, 14.511], [0.124, 3.126, 15.022], [0.769, 3.827, 24.096], [9.52, 6.593, 22.33], [0.81, 5.229, 20.286], [7.772, 6.272, 24.15], [7.841, 7.95, 20.363], [7.77, 2.462, 22.622], [2.519, 6.59, 22.337], [6.064, 2.538, 18.589], [4.268, 7.71, 22.627], [9.505, 4.197, 20.026], [7.77, 9.08, 24.098], [0.768, 9.077, 24.094], [7.77, 2.743, 20.488], [2.519, 1.34, 22.335], [2.334, 0.311, 18.401], [4.318, 8.027, 20.523], [4.267, 6.27, 24.155], [5.96, 4.038, 20.03], [9.52, 1.344, 22.336], [0.757, 2.729, 20.528], [2.3, 2.794, 18.468], [2.519, 4.113, 20.021], [4.269, 2.461, 22.625], [4.262, 6.679, 18.953], [9.695, 5.824, 14.516], [2.61, 9.452, 19.978], [2.519, 5.121, 23.728], [6.019, 3.876, 22.141], [4.269, 1.02, 24.151], [4.271, 9.079, 24.1], [3.987, 1.582, 18.402], [7.768, 1.022, 24.149], [9.517, 9.121, 22.14], [2.607, 8.015, 18.633], [6.103, 9.299, 19.984], [9.52, 3.87, 22.139], [0.769, 1.019, 24.154], [4.258, 5.27, 20.396], [0.876, 6.674, 18.808], [4.439, 0.001, 19.776], [9.519, 5.123, 23.722], [2.95, 9.574, 14.077], [0.77, 7.707, 22.622], [2.522, 3.869, 22.144], [1.675, 5.042, 13.756], [4.18, 2.708, 20.33], [10.422, 8.875, 16.659], [4.558, 8.528, 13.818], [0.666, 4.8, 15.374], [6.91, 9.831, 11.771], [7.073, 5.157, 14.013], [9.52, 2.792, 18.559], [7.987, 6.719, 14.783], [4.317, 2.888, 16.711], [3.501, 6.917, 14.042], [9.566, 5.645, 18.552], [0.766, 7.2, 16.695], [7.825, 3.305, 13.738], [0.677, 7.96, 20.408], [1.141, 0.04, 12.153], [6.096, 3.298, 16.437], [5.869, 5.358, 18.436], [7.7, 6.305, 16.564], [9.463, 8.188, 18.313], [9.04, 8.475, 15.47], [6.803, -0.258, 18.225], [1.842, 0.626, 13.889], [6.334, -0.279, 16.329]]}, "run_times": ["melt and quench of 2 cells with the learned potential PET-MAD, 64 runs (168 atoms): 2,813 to 6,024 s each on 4 vCPUs (AMD EPYC, Intel Xeon).", "r²SCAN relaxation, 128 runs (168 atoms): 122 to 810 s each on 16 vCPUs (AMD EPYC, Intel Xeon).", "HSE06 single point, 4 runs (168 atoms): 427 to 714 s each on 16 vCPUs (AMD EPYC, Intel Xeon)."]}